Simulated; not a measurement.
{"formula": "SrGa2Si2O8", "space_group": "C2/c", "property": "point defect", "of": {"defect": "Ga vacancy", "site_is_one_of": [["Ga", "8f", 0.0799, 0.3735, 0.5242], ["Ga", "8f", 0.1301, 0.0713, 0.8804]]}, "method": {"name": "r²SCAN supercell at one k-point, searched from several starting structures in PBEsol, corrected for its size, and set against HSE06's band edges", "program": "VASP 6.6.1, with our DFT code for the band edges and the permittivity, and pydefect 0.10.1 for the correction"}, "notes": ["Charges from +3 to −3 were calculated, in a supercell of 104 atoms whose images lie 11.8 Å apart. There, at one mean-value k-point, away from Γ, VASP relaxed 60 defect structures with PBEsol, and then, with r²SCAN, the best at each charge that the defect held. A relaxation stops, often at its first step in the second functional, once it is predicted to gain under 4 meV more in the first or 8 meV in the second, and that gain is counted. One that runs out of steps may have up to 50 meV left. The size correction (after Kumagai and Oba) uses a static permittivity of 5.7 to 10.9 by axis.", "Each charge's spin was chosen at a k-point that splits degenerate levels, and in PBEsol unless another came close there, so a higher one may be the true one. Only the nearest neighbours are listed, so longer bonds may be left out.", "The remaining notes are on the crystal's structure and ground state.", "A real form can lie above another if it is made at high pressure or temperature. DFT can also misrank two forms, as r²SCAN puts rutile above anatase, and hcp Co above bcc.", "The gap in r²SCAN is typically 20 to 30% too narrow, by our tests."], "caution": "Some of these results are doubtful; see the notes after them.", "values": {"stable_charges": null, "transition_levels": null, "formation_energy_with_fermi_level_at_valence_band_top_eV": null, "formation_energy_with_fermi_level_in_mid_gap_eV": null}, "structure": {"cell": {"a": 13.253, "b": 13.169, "c": 8.504, "beta": 99.93}, "sites": [["Sr", "8f", 0.1842, 0.2463, 0.1993], ["Ga", "8f", 0.0799, 0.3735, 0.5242], ["Ga", "8f", 0.1301, 0.0713, 0.8804], ["Si", "8f", 0.0792, 0.1396, 0.508], ["Si", "8f", 0.1444, 0.4215, 0.9021], ["O", "8f", 0.0439, 0.1339, 0.9973], ["O", "8f", 0.059, 0.3743, 0.9977], ["O", "8f", 0.1076, 0.2503, 0.4405], ["O", "8f", 0.1189, 0.0647, 0.3795], ["O", "8f", 0.1356, 0.4568, 0.392], ["O", "8f", 0.1414, 0.1267, 0.6884], ["O", "8f", 0.1474, 0.3712, 0.729], ["O", "8f", 0.2503, 0.3751, 0.0061]], "relaxed_in": "r²SCAN", "starting_structure": "a measured one from the Crystallography Open Database"}, "ground_state": {"method": "r²SCAN", "program": "our DFT code", "energy_above_hull_meV_per_atom": 19, "magnetic_order": "none"}, "notes_on_the_results": {"notes": ["The band edges are HSE06's, by our DFT code, 5.9 eV apart. Aligned by the mean electrostatic potential, HSE06's valence-band top lies 0.83 eV below r²SCAN's, and its conduction-band bottom 0.37 eV above r²SCAN's, whose gap is 4.66 eV with the supercell's settings. Unless it is said below, a deep level stays put while those edges move, so its depth changes by that edge's shift.", "The defect's levels aren't settled, since at a charge of +1 the whole cell rearranged. Started from the same rearrangement, the perfect supercell gains nothing that matters in PBEsol, so the rearrangement is the defect's own, and reaches too far for this cell.", "The study goes on without counting those runs of the defect, so none of the numbers below is settled. As the Fermi level rises through the gap, the defect's charge goes from +3 to +2, then 0, then −1, then −3. (+3/+2) lies 0.40 eV above the valence-band top and 5.46 eV below the conduction-band bottom. (+2/0) lies 1.59 eV above the valence-band top and 4.28 eV below the conduction-band bottom. It takes more than one electron at once (negative U), and there the charge +1 lies 0.28 eV higher. (0/−1) lies 2.16 eV above the valence-band top and 3.70 eV below the conduction-band bottom. (−1/−3) lies 3.23 eV above the valence-band top and 2.63 eV below the conduction-band bottom. It takes more than one electron at once, but there the charge −2 lies 0.01 eV higher, so near that a negative U isn't shown.", "At a charge of −3, its 4 nearest O (at first 1.80 to 1.85 Å away) move by up to 0.4 Å outwards. At a charge of −1, one O atom nearby moves 1.1 Å, and then has 1 O at 1.48 Å and 1 Si at 1.69 Å, while 2 other O atoms move 0.6 to 1.1 Å. At a charge of 0, with one unpaired electron and 70% of the atoms' spin on one O, one O atom nearby moves 1.2 Å, and then has 1 O at 1.50 Å and 1 Si at 1.70 Å, while 3 other O atoms move 0.6 to 0.8 Å. At a charge of +2, with one unpaired electron and 79% of the atoms' spin on one O, one O atom nearby moves 1.7 Å, and then has 2 O at 1.45 Å, while 2 other O atoms move 1.1 to 1.4 Å. At a charge of +3, with two unpaired electrons and 78% of the atoms' spin on three O, one O atom nearby moves 1.6 Å, and then has 2 O at 1.38 Å, while 3 other O atoms move 0.8 to 1.4 Å.", "Formation energy, not settled: 5.40 eV with the Fermi level in mid-gap (2.60 eV at the valence-band top and −2.80 eV at the conduction-band bottom), under the conditions of growth that favour the defect most, with a chemical potential, counted from the element at 0 K, of −3.61 eV for Ga, in equilibrium with O₂ gas at 1000 K and 1 bar, solid SiO₂ from the Materials Project and solid SrSiO₃ from the Materials Project. Under the conditions that favour it least, it costs 3.52 eV more. Where the energy is below zero, the defect would form until it had moved the Fermi level.", "At a charge of −3 the defect can capture a hole from the valence-band top, which frees 3.22 eV. Its luminescence isn't settled, since its levels aren't, so these numbers are only for information. The atoms then move, by 4.3 amu^½ Å in mass-weighted distance, and give 0.90 eV to phonons, so the emission peaks at 2.32 eV. Of that relaxation, 0.38 eV is the correction for the cell's size, mostly for the ions' polarisation beyond it. The motion and its forces are only those within the cell. By the forces that set off that motion, the phonons' mean energy is 64 meV, and so the Huang–Rhys factor is 14. That makes the band 0.56 eV wide at half its height in the cold, and 0.61 eV at 300 K. The two states' parabolas cross 1.5 eV up, which is the classical barrier to capture without light. Any error in HSE06's gap passes into these energies. This capture is at the level (−2/−3), 3.22 eV above the valence-band top and 2.64 eV below the conduction-band bottom. That isn't among the levels above, since the state at a charge of −2 misses being stable by 0.01 eV where it comes nearest. In that state, with one unpaired electron and 74% of the atoms' spin on one O, its 4 nearest O (at first 1.80 to 1.85 Å away) move by up to 0.4 Å outwards and 0.1 Å inwards.", "At a charge of +3, +2, +1 and −1 at least one starting structure didn't settle, or rearranged the whole cell, and is left out. It didn't settle on every site, so a lower one may have been missed. At a charge of −1 or above, the vacancy's holes can bond the anions around it in many ways. So further starting structures brought those anions together, or moved one towards the empty site. The most promising new structures, if any, were also relaxed in r²SCAN, and count where it finds them clearly lower. A still lower one isn't ruled out.", "These further numbers aren't settled. Another state at a charge of +1 isn't counted, since the whole cell rearranged. If it is counted, then by r²SCAN's own states, at +3, +2, +1, 0, −1, −2 and −3, (+2/+1) lies 1.53 eV above the valence-band top, and (+1/0) lies 1.64 eV above the valence-band top.", "The remaining notes are on the crystal's structure and ground state.", "The crystal lies 19 meV per atom above another structure of this formula, one from the Materials Project in space group P2_1/c."], "on_the_method": {"known_error": "This sort of defect wasn't checked systematically, but donors' levels deeper than 0.1 eV were 0.4 eV from measured ones on average, and anion vacancies' 0.6 eV; formation energies were 0.5 eV off for Schottky and Frenkel pairs, nearly all in halides, and a like calculation of neutral oxygen vacancies was 0.8 eV off."}}, "run_times": {"this_property": ["Our DFT code, r²SCAN single point (52 atoms, 18 k-points): 10 s on 16 vCPUs (AMD EPYC).", "Our DFT code, HSE06 single point (52 atoms, 8 k-points): 2.1 min on 32 vCPUs (AMD EPYC).", "Our DFT code, r²SCAN single point with band energies (52 atoms, 36 k-points, bands at 4 k-points): 16 s on 16 vCPUs (AMD EPYC).", "Our DFT code, r²SCAN DFPT Γ-point phonons, permittivity and Born charges with their ground state (52 atoms, 18 k-points, further k-points of its own for the field's response): 3.8 min on 16 vCPUs (AMD EPYC).", "pydefect, finite-size charge corrections, 63 runs: 2 to 4 s each on 4 vCPUs, summing to 2.8 min.", "Its runs, timed or not, include those on the perfect crystal, and any on an element, but not those behind its hull of competing phases."]}}